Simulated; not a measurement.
{"formula": "MnPd2Ag", "space_group": "P4/mmm", "property": "electric field gradients and quadrupole couplings", "method": {"name": "r²SCAN", "program": "our DFT code", "known_error": "In our tests on 74 crystals, none a known magnet or with a U, 83 quadrupole couplings lay typically 10% from the measured ones, but small ones can be far off, and in four salts with nearly degenerate d orbitals Fe's Mössbauer splittings were mostly 1.6 to 3 times too large."}, "notes": ["The gradients are for atoms at rest. Vzz is the tensor's principal value of largest size. A coupling is the size of eQVzz/h, for the isotope's tabulated quadrupole moment Q (Stone, IAEA, INDC(NDS)-0833, 2021).", "The gradient at Pd is what is left of large parts that cancel. In our repeats of gradients over 0.3 × 10²¹ V/m² that passed our other checks, our DFT code's and VASP's sizes differed by over a quarter at 3 of 36 sites of Pd and 12 of 55 of Pt.", "The gradients are those of the magnetic state, whose order, uneven filling of the orbitals or slight distortion can give a site a gradient or an asymmetry that the structure's symmetry forbids. Where it makes a site's atoms differ, the largest is given. An NQR line leaves out the hyperfine field of that order, which would split it.", "The remaining notes are on the crystal's structure and ground state.", "r²SCAN can give a metal moments that are too large, or that the real one lacks, and can choose the wrong order."], "caution": "Some of these results are doubtful; see the notes after them.", "values": {"sites": {"Mn": {"Vzz_1e21_V_per_m2": -1.11, "asymmetry": 0.0, "Vzz_axis": "along c", "isotope": "55Mn", "quadrupole_coupling_size_MHz": 8.89, "highest_NQR_line_MHz": 2.67}, "Pd": {"Vzz_1e21_V_per_m2": -4.66, "asymmetry": 0.55, "isotope": "105Pd", "quadrupole_coupling_size_MHz": 74.3, "highest_NQR_line_MHz": 21.2}, "Ag": {"Vzz_1e21_V_per_m2": -3.18, "asymmetry": 0.0}}}, "structure": {"cell": {"a": 4.087, "c": 3.702}, "sites": [["Mn", "1a", 0, 0, 0], ["Pd", "2e", 0, 0.5, 0.5], ["Ag", "1c", 0.5, 0.5, 0]], "relaxed_in": "r²SCAN", "starting_structure": "a calculated one from the Alexandria database"}, "ground_state": {"method": "r²SCAN", "program": "our DFT code", "energy_above_hull_meV_per_atom": 35, "magnetic_order": "ferromagnetic"}, "notes_on_the_results": {"notes": ["By Löwdin's projections, Mn's d orbitals hold 5.41 electrons, and dxy + dx²−y² − (dxz + dyz)/2 − dz² is −0.01, with z along the axis of Vzz. These counts move charge from anions to cations, so they compare only between sites with like neighbours, and to about 0.03 electron. A positive imbalance makes Vzz more positive, but uneven p orbitals, which aren't counted, often outweigh it.", "At Pd and Ag, a coarser mesh of k-points may change the gradient by up to a quarter, or by 0.04 × 10²¹ V/m² where it is small."]}, "run_times": {"this_property": ["Our DFT code, r²SCAN single point with electric field gradients, 2 runs (4 atoms, spin-polarised): 38 s (6,000 k-points) and 83 s (16,000 k-points) on 16 vCPUs (AMD EPYC).", "Our DFT code, r²SCAN single point (4 atoms, 3,328 k-points, spin-polarised): 53 s on 4 vCPUs (AMD EPYC).", "Together these used 36 vCPU-minutes."]}}